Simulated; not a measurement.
{"formula": "V6PtSb", "space_group": "Pm-3", "property": "orbital make-up of the electronic states", "method": {"name": "r²SCAN, with Löwdin's projections of the states", "program": "our DFT code", "known_error": "In our tests on 61 crystals, our DFT code and VASP agreed within 0.05 eV on a centre and 1 point on a share nine times in ten, but another choice of orbitals often changes a share by 10 to 60% of itself, and typically moves a centre by 0.1 eV, or by 0.3 for an early metal's d and 0.7 for a metal's p."}, "notes": ["Our DFT code projects the states on free atoms' orbitals, made orthogonal by Löwdin's method, and our own script averages over energy, so counts and shares are approximate.", "A shell's centre is the mean energy of the middle 80% of its filled states, over all its element's atoms, and its marks are the means around their 10% and 90% points. Its count includes its share of the bonds, so a formally empty shell has one too.", "Energies are from the Fermi level, and states are counted down to −12 eV, or −17 for V 3d, Sb 5s and Sb 5p. A shell may have gaps between its marks, so its centre is a mean and needn't be a level. Weight in a distant band can pull a mark far out, and the centre too.", "Densities of states are of both spins, and are converged to about 5%, except beside narrow peaks and in dips. Those at the Fermi level are averaged over about 0.1 eV, so beside a steep edge they take in its tail.", "The rest of the states lies in shells that aren't named, such as most elements' outer s, or in no orbital, as between the atoms. Most metals' empty p shells aren't projected on, so their neighbours' counts and shares take in part of that weight.", "These states are calculated without spin–orbit coupling, which would split Pt 5d and Sb 5p.", "The remaining notes are on the crystal's structure and ground state.", "r²SCAN can give a metal moments that are too large, or that the real one lacks, and can choose the wrong order."], "caution": "The crystal's structure or ground state is in some doubt; see the notes after the results.", "values": {"filled_shells": {"V 3d": {"electrons_per_atom": 4.0, "centre_eV": -1.68, "lower_mark_eV": -4.5, "upper_mark_eV": -0.3}, "Pt 5d": {"electrons_per_atom": 8.7, "centre_eV": -4.52, "lower_mark_eV": -5.2, "upper_mark_eV": -2.8}, "Sb 5s": {"electrons_per_atom": 1.5, "centre_eV": -11.2, "lower_mark_eV": -11.6, "upper_mark_eV": -7.6}, "Sb 5p": {"electrons_per_atom": 3.7, "centre_eV": -4.72, "lower_mark_eV": -6.2, "upper_mark_eV": -2.5}}, "states_at_the_fermi_level_per_eV_per_atom": 0.98, "mean_states_per_eV_per_atom_in_ranges_from_the_fermi_level": {"−1.5 to 0 eV": 1.21, "−0.3 to 0 eV": 1.22, "0 to 0.3 eV": 1.06, "0 to 1.5 eV": 0.96}, "shares_at_the_fermi_level_percent": {"V 3d": 84, "Pt 5d": 4, "Sb 5p": 2, "the rest": 9}, "states_at_the_fermi_level_per_eV_per_atom_of_its_element": {"V 3d": 1.1, "Pt 5d": 0.34, "Sb 5s": 0.016, "Sb 5p": 0.14}}, "structure": {"cell": {"a": 4.865}, "sites": [["V", "6f", 0.2436, 0, 0.5], ["Pt", "1a", 0, 0, 0], ["Sb", "1b", 0.5, 0.5, 0.5]], "relaxed_in": "r²SCAN", "starting_structure": "a calculated one from the Open Quantum Materials Database"}, "ground_state": {"method": "r²SCAN", "program": "our DFT code", "energy_above_hull_meV_per_atom": 63, "magnetic_order": "antiferromagnetic"}, "notes_on_the_results": {"notes": ["Within 1.5 eV of the Fermi level the density of states, per eV and atom and averaged over about 0.1 eV, is highest (1.93) at −1.35 eV. It stays above half of that from −1.98 to −0.83 eV, which reaches beyond those 1.5 eV. Within 1.5 eV of the Fermi level it is lowest (0.46) at +0.70 eV.", "The remaining notes are on the crystal's structure and ground state.", "In its magnetic order, a distortion strains the crystal by up to 0.4% and shifts atoms by up to 0.01 Å, which is averaged out in the structure that is given."]}, "run_times": {"this_property": ["Our DFT code, r²SCAN single point with density of states (16 atoms, 200 k-points, 1,400-point k-mesh for the density of states, spin-polarised): 5.2 min on 16 vCPUs (AMD EPYC)."]}}